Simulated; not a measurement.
{"formula": "K4Pu3ZrO12", "space_group": "Im-3m", "property": "effective masses", "method": {"name": "r²SCAN without spin–orbit coupling or phonons, as the bare bands' conductivity masses, averaged over each edge's carriers at 300 K", "program": "The DFT code and BoltzTraP2 26.3.1"}, "notes": ["The distance to the next band is the least at one k-point, among the states within 0.1 eV of the edge.", "The masses are averaged over magnetic domains.", "The moments are held in their order, which a real crystal may have lost at 300 K. Another order, even of nearly the same energy, can halve or double a heavy mass.", "The calculated cell is nearly 8 copies of a smaller one. That folds the bands, so the next band can be the same one, brought from another wavevector.", "In reality an actinide's 5f bands are much changed by spin–orbit coupling and by correlation, which are left out, so the figures for any edge that is made of them are only a rough guide.", "The remaining notes are on the crystal's structure and ground state.", "A partly filled 5f shell has several states in r²SCAN, and a calculation can end in one that is up to 0.1 eV per atom above the lowest, with another gap and another ranking of the magnetic orders.", "r²SCAN puts the filled 5f levels of plutonium too high and the empty ones too low, so the real gap may be much wider than r²SCAN's, as it was by 1.5 to 2 eV in our tests of three dioxides.", "r²SCAN can choose the wrong magnetic order, or give one to a crystal that really has none."], "caution": "Some of these results are doubtful; see the notes after them.", "values": {"electron_mass_mₑ": 29, "electron_density_of_states_mass_mₑ": 11, "effective_density_of_conduction_states_at_300_K_per_cm3": 9.6e+20, "distance_to_the_next_conduction_band_of_its_spin_eV": 0.02, "hole_mass_mₑ": 12, "hole_density_of_states_mass_mₑ": 6.2, "effective_density_of_valence_states_at_300_K_per_cm3": 3.9e+20, "distance_to_the_next_valence_band_of_its_spin_eV": 0.26}, "structure": {"cell": {"a": 8.43}, "sites": [["K", "8c", 0.25, 0.25, 0.25], ["Pu", "6b", 0, 0.5, 0.5], ["Zr", "2a", 0, 0, 0], ["O", "12d", 0.25, 0, 0.5], ["O", "12e", 0.2516, 0, 0]], "relaxed_in": "r²SCAN", "starting_structure": "a calculated one from the Alexandria database"}, "ground_state": {"method": "r²SCAN", "program": "dft", "energy_above_hull_meV_per_atom": 32, "magnetic_order": "antiferromagnetic"}, "notes_on_the_results": {"notes": ["The gap of these bands, 0.78 eV, is well under HSE06's, 2.41, so their edges may be other states than the real ones, or have other shapes.", "The remaining notes are on the crystal's structure and ground state.", "The ground state's moments on plutonium are the spins alone, without the orbital moments that spin–orbit coupling brings. The real moments on plutonium, and their order, may be quite different, or they may vanish.", "A distortion to a lower symmetry strains the crystal by up to 0.2% and shifts atoms by up to 0.08 Å, which is averaged out in the structure that is given."], "on_the_method": {"known_error": "We have no test on magnets or on bands as narrow as its electrons' and holes', whose masses depend strongly on the functional, and whose real carriers often hop as small polarons."}}, "run_times": {"this_property": ["r²SCAN single point with band energies, 6 runs (40 atoms, 108 k-points, spin-polarised): from 8.0 min to 17 min (both of those: bands at 160 k-points) on 32 vCPUs (Intel Xeon), summing to 73 min.", "BoltzTraP2, band interpolation and Boltzmann transport (40 atoms, 18 bands, 119 irreducible k-points): 5 s on 4 vCPUs (AMD EPYC).", "Together these used 39 vCPU-hours."]}}